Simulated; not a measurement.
{"formula": "Fe2O(CO3)2", "space_group": "P321", "property": "relaxed structure and formation energy", "method": {"name": "r²SCAN+U (U = 2.5 eV on Fe)", "program": "dft", "known_error": "On oxides and halides with a U in our tests, it missed measured formation enthalpies by 0.03 eV per atom and volumes by 1% on average. Its competing phases and elements may have used any of our builds. Put on one zero, their energies agreed within 0.13 meV per atom in nine of ten, but about one magnetic run in fifty ended in another state."}, "notes": ["The hull is built from a list of measured and predicted phases of these elements, in the same method. Most of those were relaxed by a learned potential and then loosely by DFT, which in a few left the potential's cell as it was.", "The energies of the metals with a U, and of O₂, F₂ and Cl₂, each have a shift that is fitted to measured formation enthalpies.", "A label such as Fe1 counts that element's sites, in the structure's order.", "The formation energy is relative to Fe's fitted energy, graphite and O₂'s fitted energy.", "In our tests on oxides, the gap in r²SCAN with a U missed measured ones by 0.5 eV on average, and was about as often too wide as too narrow.", "r²SCAN+U can choose the wrong magnetic order, or give one to a crystal that really has none."], "structure": {"cell": {"a": 8.19, "c": 10.177}, "sites": [["Fe", "2c", 0, 0, 0.1734], ["Fe", "2d", "1/3", "2/3", 0.276], ["Fe", "2d", "1/3", "2/3", 0.6234], ["C", "6g", 0.0106, 0.3368, 0.7438], ["O", "1a", 0, 0, 0], ["O", "2d", "1/3", "2/3", 0.4499], ["O", "6g", 0.085, 0.4995, 0.6896], ["O", "6g", 0.1017, 0.2483, 0.7517], ["O", "6g", 0.1574, 0.42, 0.2097]], "relaxed_in": "r²SCAN+U (U = 2.5 eV on Fe)", "before_relaxation": {"source": "a calculated one from the Materials Project", "space_group": "C2", "cell": {"a": 14.757, "b": 8.56, "c": 8.384, "beta": 90.68}, "sites": [["Fe", "4c", 0.0009, 0, 0.2151], ["Fe", "4c", 0.1664, 0.5013, 0.244], ["Fe", "4c", 0.1672, 0.5023, 0.678], ["C", "4c", 0.0014, 0.3356, 0.7657], ["C", "4c", 0.1682, 0.8331, 0.768], ["C", "4c", 0.1704, 0.8327, 0.2261], ["O", "2a", 0, 0.0011, 0], ["O", "4c", 0.036, 0.2064, 0.7156], ["O", "4c", 0.0481, 0.4632, 0.764], ["O", "4c", 0.0812, 0.3393, 0.182], ["O", "4c", 0.0864, 0.8471, 0.7128], ["O", "4c", 0.123, 0.9461, 0.2835], ["O", "4c", 0.1312, 0.7076, 0.1711], ["O", "4c", 0.1696, 0.5012, 0.4617], ["O", "4c", 0.2079, 0.6988, 0.7679], ["O", "4c", 0.2116, 0.9537, 0.8238], ["O", "4c", 0.2423, 0.3423, 0.7761]]}}, "values": {"formation_energy_eV_per_atom": -1.5, "energy_above_hull_meV_per_atom": 72, "band_gap_eV": 3.14, "gap_is_direct": true, "least_direct_gap_eV": 3.14, "density_g_per_cm3": 2.09, "volume_Å3_per_atom": 17.92, "magnetic_order": "antiferromagnetic", "kind_of_order_is_decided_in_this_method": true, "net_moment_μB_per_formula_unit": 0.0, "dimensions_of_bonding": 3, "is_polar": false, "nearest_neighbours_Å": {"C–O": 1.28, "Fe–O": 1.76}, "neighbours": {"Fe1, Fe2 and Fe3": "4 O at 1.76 to 1.93 Å [FeO₄ tetrahedron, angles 105 to 113°]", "C": "3 O at 1.28 Å", "O1 and O2": "2 Fe at 1.76 to 1.77 Å (180° apart)", "O3, O4 and O5": "1 C at 1.28 Å and 1 Fe at 1.92 to 1.93 Å (C–O–Fe 121 to 133°)"}, "shortest_distances_of_other_pairs_Å": {"Fe–Fe": 3.53}, "lowest_mixture_of_other_formulas": [{"formula": "CO2", "space_group": "Pa-3", "share_of_atoms": 0.545, "formation_energy_eV_per_atom": -1.463, "structure_is_from": "the Materials Project"}, {"formula": "Fe2O3", "space_group": "R-3c", "share_of_atoms": 0.455, "formation_energy_eV_per_atom": -1.703, "structure_is_from": "the Materials Project"}], "energy_above_that_mixture_meV_per_atom": 72}, "notes_on_the_results": {"notes": ["DFT reaches this structure both by itself and after a learned potential has taken the relaxation's first steps. No distortion of lower symmetry was looked for, except any that an order of spins or orbitals brings, so the crystal may be unstable against one.", "The crystal's relaxation began in space group C2 with 33 atoms in the primitive cell, and ended within 0.03 Å of the higher symmetry of space group P321.", "Through its 4 O, each Fe shares corners with 1 Fe (Fe–O–Fe 180°) and 3 C. Through its 3 O, C shares corners with 3 Fe.", "No other structure of this formula was found to lie lower.", "Occupations of the d shells' natural orbitals, out of 1 for each spin, with U = 2.5 eV on Fe: Fe1, majority 0.99 × 4, 0.98 and minority 0.22 × 3, 0.09 × 2; Fe2, majority 0.99 × 4, 0.98 and minority 0.22, 0.21 × 2, 0.10 × 2; Fe3, majority 0.99 × 5 and minority 0.22 × 3, 0.10 × 2.", "The band gap is direct, at Γ. The conduction bands are as low at M, to within 0.01 eV."]}, "run_times": {"relaxation_and_ground_state": ["The learned potential PET-OMat, first guess at the structure, which DFT may not use (33 atoms): 21 s on 4 vCPUs (AMD EPYC).", "r²SCAN+U single point, 56 runs (spin-polarised): from 8 s (33 atoms, 18 k-points, light settings) to 43 s (66 atoms, 18 k-points, light settings) on 16 vCPUs, summing to 23 min.", "r²SCAN+U single point (33 atoms, 18 k-points, light settings): 22 s on 4 vCPUs (AMD EPYC).", "r²SCAN+U relaxation, 10 runs (33 atoms, spin-polarised): from 21 s (16 k-points, 2 steps) to 87 s (72 k-points, 2 steps) on 16 vCPUs (AMD EPYC), summing to 8.5 min.", "r²SCAN+U single point with band energies, 2 runs (33 atoms, 72 k-points, spin-polarised): 2.4 min (bands at 79 k-points) and 2.8 min (bands at 78 k-points) on 16 vCPUs (AMD EPYC).", "Together these used 9.8 vCPU-hours."]}}